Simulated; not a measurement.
{"formula": "CsZnInAs2", "space_group": "C2/m", "property": "refractive index and optical absorption", "method": {"name": "r²SCAN+rVV10 by independent particles, moved to HSE06's gap, without excitons, local fields, phonons or spin–orbit coupling", "program": "dft", "known_error": "In our tests on 54 crystals with direct gaps over 1.2 eV, it missed the refractive index measured below the gap by 3% on average, while Abbe numbers were about a quarter too high, and absorption near the edge was often only half the measured."}, "notes": ["The onsets share the error of HSE06's gap. In our tests on 150 semiconductors to which it gave 1 to 4 eV, HSE06 missed the measured gap by 0.3 eV on average, and was up to about 1 eV too narrow in ionic ones."], "caution": "Some of these results are doubtful; see the notes after them.", "values": {"refractive_index_at_long_wavelengths": 2.99, "electronic_permittivity": 8.91, "refractive_index_at_589_nm": 3.48, "refractive_index_at_589_nm_by_polarisation": {"along c": 3.16, "along b": 3.41, "perpendicular to the bc plane": 3.86}, "birefringence_at_long_wavelengths": 0.31, "birefringence_at_589_nm": 0.695, "abbe_number": null, "onset_of_direct_absorption_at_1_per_μm_eV": 1.29, "onset_above_band_gap_eV": 0.14, "onset_of_direct_absorption_at_10_per_μm_eV": 2.33, "direct_absorption_at_589_nm_per_μm": 7.2, "efficiency_of_an_ideal_solar_cell_0.5_μm_thick_by_direct_absorption_percent": 28.3}, "structure": {"cell": {"a": 13.815, "b": 4.29, "c": 10.262, "beta": 98.56}, "sites": [["Cs", "4i", 0.1554, 0, 0.1619], ["Zn", "4i", 0.1759, 0, 0.5724], ["In", "4i", 0.4544, 0, 0.3221], ["As", "4i", 0.1244, 0, 0.8006], ["As", "4i", 0.3631, 0, 0.5554]], "relaxed_in": "r²SCAN+rVV10", "starting_structure": "a calculated one from the Alexandria database"}, "ground_state": {"method": "r²SCAN+rVV10", "program": "dft", "energy_above_hull_meV_per_atom": 3, "magnetic_order": "none"}, "notes_on_the_results": {"notes": ["Every transition is moved up by 0.32 eV, which makes the least direct gap 1.22 eV, as in HSE06. The band gap in HSE06 is 1.15 eV, and without phonons nothing is absorbed between the two.", "The transition across r²SCAN+rVV10's least direct gap, at Γ, is allowed: its Kane energy 2|p|²/m is 1.79 eV, as a mean over polarisations.", "Some polarisation reaches 1 per μm at 1.23 eV, and at 1.76 eV all of them do, a spread of 0.53 eV. The first polarisation lies along b and the last along c, 90° apart.", "Up to 8 eV, the mean ε₂, smoothed by 0.1 eV, has a peak of 13 at 4.0 eV.", "Light of 589 nm lies above the direct gap, so the index there is the real part of a complex one, which we haven't tested and which can change fast with the wavelength. The mean index rises by 0.3928 from 656 to 486 nm, for an Abbe number of 6.3, which doesn't count, since the crystal absorbs at or near those wavelengths.", "Sunlight (AM1.5G) offers 42.3 mA/cm² above the band gap of 1.15 eV, of which a film 500 nm thick on a mirror, with no reflection at its front, absorbs 36.0 by direct transitions. With only the radiative loss of a perfect absorber with that gap, a film's efficiency would be 28.3%.", "The remaining notes are on the crystal's structure and ground state.", "At its size, the gap in r²SCAN+rVV10 is typically 20 to 40% too narrow, by our tests, and can be under half the real one."]}, "run_times": {"this_property": ["HSE06 single point with band energies (10 atoms, 60 k-points, bands at 4 k-points): 43 s on 16 vCPUs (Intel Xeon).", "r²SCAN+rVV10 single point with independent-particle optics (10 atoms, 120 k-points, 60-point k-mesh for the optics, 117 bands, k·p interpolation between the k-points): 2.0 min on 4 vCPUs (Intel Xeon).", "r²SCAN+rVV10 single point with independent-particle optics (10 atoms, 120 k-points, 1 k-point for the optics, 17 empty bands): 68 s on 4 vCPUs (Intel Xeon).", "Together these used 24 vCPU-minutes."]}}